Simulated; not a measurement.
{"formula": "Ba4As", "space_group": "Fdd2", "property": "magnetic ground state among collinear orders", "method": {"name": "r²SCAN+rVV10", "program": "dft", "known_error": "On metals with no moment on V to Ni or in an f shell in our tests, it told rightly whether a magnet has a net moment or is an antiferromagnet in 4 of 7, gave moments to 7 of 18 that have no magnetic order, and made weak magnets' moments several times too large. Its competing phases and elements may have used any of our builds. Put on one zero, their energies agreed within 0.13 meV per atom in nine of ten, but about one magnetic run in fifty ended in another state."}, "notes": ["The moments are spins alone, and a site's is that within a sphere whose radius is about 0.4 of its atom's shortest bond.", "A label such as Ba1 counts that element's sites, in the structure's order."], "caution": "Some of these results are doubtful; see the notes after them.", "values": {"magnetic_order": "ferromagnetic", "kind_of_order_is_decided_in_this_method": false, "net_moment_μB_per_formula_unit": 0.96, "magnetisation_T": 0.041, "site_moments_μB": {"Ba1": 0.05}, "spin_polarisation_at_fermi_level_percent": -14, "list_of_orders": [{"order": "parallel spins", "energy_meV_per_magnetic_atom": 0}, {"order": "no moments", "energy_meV_per_magnetic_atom": 106}]}, "structure": {"cell": {"a": 15.373, "b": 15.609, "c": 9.225}, "sites": [["Ba", "16b", 0.1284, 0.091, 0.012], ["Ba", "16b", 0.1194, 0.0861, 0.5], ["As", "8a", 0, 0, 0.2358]], "relaxed_in": "r²SCAN+rVV10", "starting_structure": "a calculated one from the Alexandria database"}, "ground_state": {"method": "r²SCAN+rVV10", "program": "dft", "energy_above_hull_meV_per_atom": 60}, "notes_on_the_results": {"notes": ["A rougher run with slight opposed spins ended close enough in energy to parallel spins that those may not be the lowest, so the kind of order isn't decided.", "By their coarse meshes of k-points, the list's energies can be several meV off.", "The polarisation is averaged over about 0.1 eV, and is negative since it favours the minority spin.", "DFT often gives a metal weak moments that the real one lacks, so this one's may not be real.", "This is the lowest state found from seven collinear starts. The list's distances and energies, per magnetic atom, are from rougher runs with fewer k-points, on the structure relaxed from parallel spins. With the two compared states relaxed and with the full k-points, the best other state lies 90 meV per magnetic atom higher. Most of the moment lies outside the spheres of the atoms that count as magnetic, so these energies aren't couplings between those atoms' spins. One rougher run, whose opposed spins are slight within the atomic spheres, ended 34 meV per magnetic atom above parallel spins, and isn't counted among the other states. So parallel spins may lead by less or not at all. The atoms that count as magnetic here are half of the Ba and all of the As.", "The minority spin has a gap of 0.15 eV, with the Fermi level within 0.05 eV of its upper edge.", "The ground state's bands, in r²SCAN+rVV10, touch or overlap only slightly, and that functional can close a real gap."]}}